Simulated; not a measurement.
{"formula": "Ca2MgIr3Ga4", "space_group": "P-4m2", "property": "optical response and colour of a metal", "method": {"name": "r²SCAN", "program": "dft", "known_error": "In our tests on 21 metals, its reflectance near 633 nm missed the measured one by 4 percentage points in the median, but by 19 to 28 in copper, TiN and AuAl₂, and in an earlier test by 38 in VN."}, "notes": ["The spectrum is that of independent particles, without local fields or spin–orbit coupling. The free electrons' damping isn't calculated, but taken as 0.1 eV. The transitions between bands are smeared by 0.1 eV, and their lifetimes, which would smooth peaks and dips, are left out.", "A reflectance is a flat surface's at normal incidence, and the colour is that of its mirror reflection in daylight. They and ε are means over polarisations. The film is free-standing and has that mean ε, and the sunlight is AM1.5G. The sphere is far smaller than the wavelength, and a value for a range is a mean over photon energy.", "The lowest plasmon is taken as the first energy at which ε₁ rises through zero with an ε₂ under 2, or under 5 if that zero is sharp. The strongest peak of energy loss can lie far higher. Over 8 eV ε₁ often grazes zero, so the plasmon can be many eV wide, and another zero could have counted. Its energy hasn't been tested against measurement."], "structure": {"cell": {"a": 4.107, "c": 11.064}, "sites": [["Ca", "2g", 0, 0.5, 0.2653], ["Mg", "1a", 0, 0, 0], ["Ir", "1b", 0.5, 0.5, 0], ["Ir", "2g", 0, 0.5, 0.6316], ["Ga", "1c", 0.5, 0.5, 0.5], ["Ga", "1d", 0, 0, 0.5], ["Ga", "2g", 0, 0.5, 0.8548]], "relaxed_in": "r²SCAN", "starting_structure": "a calculated one from the Alexandria database"}, "values": {"unscreened_plasma_energy_of_free_electrons_eV": 3.94, "least_unscreened_plasma_energy_over_polarisations_eV": 2.9, "polarisation_of_plasmon_and_onset": "across c", "lowest_plasmon_eV": 14.51, "interband_onset_eV": null, "reflectance_percent": {"450 nm": 57, "550 nm": 60, "633 nm": 63, "650 nm": 64}, "permittivity_at_633_nm": {"ε1": -8.7, "ε2": 17}, "interband_ε2": {"0.5 eV": 101, "0.75 eV": 65, "1 eV": 44, "1.25 eV": 31, "1.5 eV": 24, "2 eV": 16, "3 eV": 10, "5 eV": 4.5}, "plasmonic_quality_−ε1/ε2_at_633_nm": 0.52, "colour_CIELAB": {"L*": 82, "a*": 0, "b*": 3, "C*": 3}, "sunlight_absorbed_by_an_opaque_piece_percent": 34, "daylight_through_a_10_nm_film_percent": 27, "width_of_hyperbolic_range_eV": 0.0, "absorption_of_a_small_sphere_in_water_um2_per_um3": {"400 to 700 nm": 20, "700 to 1350 nm": 4.6}, "mean_interband_ε2_from_800_to_2500_nm": 49}, "ground_state": {"method": "r²SCAN", "program": "dft", "energy_above_hull_meV_per_atom": 62, "magnetic_order": "none"}, "notes_on_the_results": {"notes": ["The free electrons' plasma energy is 3.94 eV (4.4 across c and 2.9 along c). The plasmon is given for light polarised across c, where the crystal conducts best. That polarisation's ε₁ first rises through zero at 4.57 eV, but with an ε₂ of 4.4 that is too damped to count as a plasmon. With such a loss a zero counts only if its width is under a fifth of its energy, and this one's width is 3.11 eV. The lowest zero that is sharp, or has little loss, is the plasmon at 14.51 eV.", "For light polarised across c, the ε₂ of the transitions between bands is already over 1 at 0.3 eV, the lowest energy that is looked at, so no onset is given. A clear window, in which it stays under 1 just above the plasmon, is looked for only where the plasmon lies under 5 eV.", "At 633 nm, depending on the polarisation, it reflects 62% across c and 64% along c, a contrast of 2 points.", "The absorption of a small sphere of it in water has no strong, clear peak between 0.5 and 5 eV, but rises to 76 μm² per μm³ by 5 eV. The sphere's plasmon needs ε₁ near −3.5 and a small ε₂.", "From 4.58 eV to 6.33 eV, ε₁ is negative for one polarisation and positive for another, and that is the widest of several such stretches. But to count as hyperbolic it has to be larger in size than ε₂ in both, and no such range is 0.05 eV wide. Within that stretch it comes nearest at 5.12 eV, where ε is 1.0 + 4.8i across c and −1.8 + 4.4i along c."]}, "run_times": {"this_property": ["r²SCAN single point with independent-particle optics (10 atoms, 324 k-points, 162-point k-mesh for the optics, 151 bands, k·p interpolation between the k-points): 97 s on 4 vCPUs (AMD EPYC)."]}}